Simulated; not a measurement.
{"formula": "Sc6Cu5", "space_group": "Immm", "property": "orbital make-up of the electronic states", "method": {"name": "r²SCAN, with Löwdin's projections of the states", "program": "our DFT code", "known_error": "In our tests on 61 crystals, our DFT code and VASP agreed within 0.05 eV on a centre and 1 point on a share nine times in ten, but another choice of orbitals often changes a share by 10 to 60% of itself, and typically moves a centre by 0.1 eV, or by 0.3 for an early metal's d and 0.7 for a metal's p."}, "notes": ["Our DFT code projects the states on free atoms' orbitals, made orthogonal by Löwdin's method, and our own script averages over energy, so counts and shares are approximate.", "A shell's centre is the mean energy of the middle 80% of its filled states, over all its element's atoms, and its marks are the means around their 10% and 90% points. Its count includes its share of the bonds, so a formally empty shell has one too.", "Energies are from the Fermi level, and states are counted down to −12 eV, or −17 for Sc 3d. A shell may have gaps between its marks, so its centre is a mean and needn't be a level. Weight in a distant band can pull a mark far out, and the centre too.", "Densities of states are of both spins, and are converged to about 5%, except beside narrow peaks and in dips. Those at the Fermi level are averaged over about 0.1 eV, so beside a steep edge they take in its tail.", "The rest of the states lies in shells that aren't named, such as most elements' outer s, or in no orbital, as between the atoms. Most metals' empty p shells aren't projected on, so their neighbours' counts and shares take in part of that weight.", "The d shell of Sc is wide enough to take in part of the neighbours' states, so its weight in the filled states and at the Fermi level can be too high."], "structure": {"cell": {"a": 4.515, "b": 6.481, "c": 13.6}, "sites": [["Sc", "4g", 0, 0.2514, 0], ["Sc", "8l", 0, 0.247, 0.3378], ["Cu", "2b", 0, 0.5, 0.5], ["Cu", "4i", 0, 0, 0.1727], ["Cu", "4j", 0.5, 0, 0.3211]], "relaxed_in": "r²SCAN", "starting_structure": "a calculated one from the Alexandria database"}, "values": {"filled_shells": {"Sc 3d": {"electrons_per_atom": 1.9, "centre_eV": -1.76, "lower_mark_eV": -4.1, "upper_mark_eV": -0.3}, "Cu 3d": {"electrons_per_atom": 9.7, "centre_eV": -3.48, "lower_mark_eV": -3.9, "upper_mark_eV": -2.9}}, "states_at_the_fermi_level_per_eV_per_atom": 0.66, "mean_states_per_eV_per_atom_in_ranges_from_the_fermi_level": {"−1.5 to 0 eV": 0.63, "−0.3 to 0 eV": 0.6, "0 to 0.3 eV": 0.73, "0 to 1.5 eV": 0.98}, "shares_at_the_fermi_level_percent": {"Sc 3d": 68, "Cu 3d": 7, "the rest": 25}, "states_at_the_fermi_level_per_eV_per_atom_of_its_element": {"Sc 3d": 0.82, "Cu 3d": 0.098}}, "ground_state": {"method": "r²SCAN", "program": "our DFT code", "energy_above_hull_meV_per_atom": 66, "magnetic_order": "none"}, "notes_on_the_results": {"notes": ["Within 1.5 eV of the Fermi level the density of states, per eV and atom and averaged over about 0.1 eV, is highest (1.92) at +0.55 eV. It stays above half of that from +0.38 to +0.88 eV. Within 1.5 eV of the Fermi level it is lowest (0.27) at the lower end of that range."]}, "run_times": {"this_property": ["Our DFT code, r²SCAN single point with density of states (11 atoms, 8×8×8 k-mesh, 15×15×15 k-mesh for the density of states): 1.7 min on 16 vCPUs (Intel Xeon)."]}}